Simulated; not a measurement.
{"formula": "LaMnN2", "space_group": "Pmmn", "property": "electronic permittivity and Born charges", "method": {"name": "HSE06 perturbation theory, with the ions held, on the structure from r²SCAN, in its magnetic order and averaged over that order's domains", "program": "dft", "known_error": "In our tests of HSE06 on 15 magnetic insulators, beside four in which it gave no value or didn't finish, the electronic permittivity was typically 6% from the measured one, and no crystal's mean error was much over 10%, except in two compounds of Eu, whose values were 20 and 51% too high."}, "notes": ["The indices and the reflectance, at normal incidence, hold well below the gap and above the vibrations, and the polarisability is by Clausius and Mossotti's relation. A single permittivity is a mean over directions, and the single index and the reflectance follow from the mean electronic permittivity. The principal indices are listed lowest first, and the birefringence is their spread.", "Tensors have x along a and y in the plane of a and b, and a Born tensor is that of the atom at its site's listed position, with a row for each direction of the field. An element's sites are numbered in the structure's order.", "The structure's stability wasn't tested in HSE06.", "The remaining notes are on the crystal's structure and ground state.", "r²SCAN can choose the wrong magnetic order, or give one to a crystal that really has none."], "caution": "Some of these results are doubtful; see the notes after them.", "values": {"electronic_permittivity": 9.65, "refractive_index": 3.11, "principal_refractive_indices": [2.999, 3.155, 3.162], "birefringence": 0.164, "reflectance_below_the_gap": 0.263, "electronic_polarisability_Å3_per_formula_unit": 9.52, "electronic_permittivity_tensor": [[8.99, 0, 0], [0, 9.95, 0], [0, 0, 10.0]], "born_charges_e": [{"site": "La", "mean": 4.37, "tensor": [[4.31, 0, 0], [0, 4.06, 0], [0, 0, 4.73]]}, {"site": "Mn", "mean": 3.26, "tensor": [[2.72, 0, 0], [0, 4.33, 0], [0, 0, 2.73]]}, {"site": "N1", "mean": -3.91, "tensor": [[-3.53, 0, 0], [0, -3.38, 0], [0, 0, -4.8]]}, {"site": "N2", "mean": -3.72, "tensor": [[-3.51, 0, 0], [0, -5.0, 0], [0, 0, -2.65]]}]}, "structure": {"origin_choice": 2, "cell": {"a": 3.547, "b": 3.896, "c": 7.774}, "sites": [["La", "2a", 0.25, 0.25, 0.1693], ["Mn", "2a", 0.25, 0.25, 0.5868], ["N", "2a", 0.25, 0.25, 0.8485], ["N", "2b", 0.25, 0.75, 0.5649]], "relaxed_in": "r²SCAN", "starting_structure": "a calculated one, made by putting other elements into a structure from the Materials Project or the Crystallography Open Database and relaxing it with the learned potential PET-OMat"}, "ground_state": {"method": "r²SCAN", "program": "dft", "energy_above_hull_meV_per_atom": 0, "magnetic_order": "antiferromagnetic"}, "notes_on_the_results": {"notes": ["Those differ slightly, which adds to the error of any difference between the runs, and can by itself fail a check.", "The field's first k-mesh was too coarse, so HSE06's response is from a finer one.", "Where the gap without exact exchange is narrow or closed, as it is here, HSE06's electronic permittivity can be far off.", "The remaining notes are on the crystal's structure and ground state.", "Without a U, the gap in r²SCAN of a compound with moments on an open d shell can be several times too narrow."]}, "run_times": {"this_property": ["HSE06 single point (16 atoms, 32 k-points, spin-polarised): 18 s on 16 vCPUs (AMD EPYC).", "HSE06 DFPT permittivity and Born charges with their ground state (16 atoms, 32 k-points, spin-polarised): 25 min on 32 vCPUs (Intel Xeon).", "PBEsol+U single point, 5 runs (16 atoms, spin-polarised): from 6 s (32 k-points, light settings) to 60 s (192 k-points) on 4 vCPUs, summing to 97 s.", "PBEsol+U search for the lowest filling of the orbitals, 2 runs (16 atoms, 16 k-points, spin-polarised, light settings): 7 s each on 4 vCPUs.", "PBEsol+U single point with band energies, 3 runs (16 atoms, 192 k-points, spin-polarised): from 23 s (bands at 9 k-points) to 2.2 min (bands at 181 k-points) on 4 vCPUs, summing to 3.1 min.", "HSE06 DFPT permittivity and Born charges with their ground state (16 atoms, 245 k-points, further k-points of its own for the field's response, spin-polarised): 29 min on 32 vCPUs (AMD EPYC).", "Together these used 30 vCPU-hours."]}}